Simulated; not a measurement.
{"formula": "Mn5As4", "space_group": "I4/m", "property": "magnetic moments under pressure", "method": {"name": "r²SCAN, from cells of slightly less and more volume with the shape and atoms relaxed, at 0 K", "program": "dft", "known_error": "In our tests of r²SCAN on three strongly magnetic metals, the net moment's fall with pressure was within 12% of the measured one in two of them, but three times too small in YFe₂, and in 29 crystals whose d ln m/d ln V was 1 or more, another meta-GGA found no magnetic order in half, and typically differed by a factor of two in the rest."}, "notes": ["r²SCAN can give V, Cr or Mn moments that are too large, or that the real metal lacks, and may then make it far too soft. In one test, on ten metals in which a third or more of the atoms were of those elements and had at least 1 μB, three bulk moduli were 24 to 43% below the measured ones, and the rest within 18%.", "The remaining notes are on the crystal's structure and ground state.", "r²SCAN can give a metal moments that are too large, or that the real one lacks, and can choose the wrong order.", "r²SCAN's large moments on Mn made several metals' volumes over 5% too large in our tests."], "structure": {"cell": {"a": 9.442, "c": 3.625}, "sites": [["Mn", "2a", 0, 0, 0], ["Mn", "8h", 0.2979, 0.3805, 0], ["As", "8h", 0.0611, 0.2599, 0]], "relaxed_in": "r²SCAN", "starting_structure": "a calculated one from the Alexandria database"}, "values": {"log_moment_slope_with_log_volume": 0.62, "hydrostatic_bulk_modulus_GPa": 42.4}, "ground_state": {"method": "r²SCAN", "program": "dft", "energy_above_hull_meV_per_atom": 56, "magnetic_order": "antiferromagnetic"}, "notes_on_the_results": {"notes": ["With 2% less and more volume (steps of 0.02 in ln V), and the shape and atoms relaxed, in the same magnetic order, the pressure changes by +0.87 and −0.82 GPa, which is a bulk modulus of 42.4 GPa. Each 1% of volume changes a by 0.36% and c by 0.28%.", "The integral of the spin density's size, which is 2.24 μB per atom, changes by −1.27% when squeezed and by +1.20% when stretched, so d ln m/d ln V is 0.62.", "The remaining notes are on the crystal's structure and ground state.", "Another structure of this formula, one from the Materials Project in space group Cmc2_1, lies 34 meV per atom below the crystal."]}, "run_times": {"this_property": ["r²SCAN relaxation in a fixed cell, 7 runs (18 atoms, 288 k-points, spin-polarised): from 24 s (2 steps) to 2.5 min (4 steps) on 16 vCPUs, summing to 7.2 min."]}}